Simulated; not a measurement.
{"formula": "AuInGeSe3", "space_group": "Cmcm", "property": "lattice thermal conductivity", "of": {"temperature_K": 300}, "method": {"name": "harmonic phonons by finite displacements in r²SCAN", "program": "Our DFT code for the forces and phonopy 4.13 for the interpolation, with our own scripts for the force constants and sums", "known_error": "In our tests of r²SCAN, 11 of 136 crystals with a measured structure had an imaginary mode, and in 7 crystals whose lowest mode was at 20i to 73i cm⁻¹, VASP's lay within 9 cm⁻¹ of it."}, "notes": ["Wavevectors q are in the reciprocal axes of the conventional cell. After ≡ comes the shortest equivalent one.", "The values leave out spin–orbit coupling."], "structure": {"cell": {"a": 3.937, "b": 13.901, "c": 10.596}, "sites": [["Au", "4c", 0, 0.3313, 0.25], ["In", "4a", 0, 0, 0], ["Ge", "4c", 0, 0.6867, 0.25], ["Se", "4c", 0, 0.0598, 0.25], ["Se", "8f", 0, 0.3641, 0.0218]], "relaxed_in": "r²SCAN", "starting_structure": "a calculated one from the Open Quantum Materials Database"}, "values": {"conductivity_W_per_m_K": null}, "ground_state": {"method": "r²SCAN", "program": "our DFT code", "energy_above_hull_meV_per_atom": 101, "magnetic_order": "none"}, "notes_on_the_results": {"notes": ["No conductivity was calculated, since the Boltzmann equation needs every phonon to be real.", "There are imaginary modes at 5 of the 6 wavevectors that were calculated. The lowest calculated mode is 52i cm⁻¹ at the zone-boundary point q = (1, 0, 0) ≡ (0, 1, 0). It has 64% of its kinetic energy on Ge, 22% on In and 11% on Se. Ge moves furthest. So the crystal would distort at 0 K, unless zero-point motion prevents it. Heat can make such a structure stable, which harmonic phonons can't show.", "The remaining notes are on the crystal's structure and ground state.", "At its size, the gap in r²SCAN is typically 20 to 40% too narrow, by our tests, and can be under half the real one."]}, "run_times": {"this_property": ["Our DFT code, r²SCAN single point (12 atoms, 192 k-points): 38 s on 4 vCPUs (AMD EPYC).", "Our DFT code, r²SCAN single point, 54 runs: from 17 s (12 atoms, 192 k-points) to 2.5 min (24 atoms, 96 k-points) on 16 vCPUs, summing to 51 min.", "Our DFT code, r²SCAN DFPT permittivity and Born charges with their ground state (12 atoms, 144 k-points, further k-points of its own for the field's response): 3.0 min on 16 vCPUs (Intel Xeon).", "phonopy, phonon spectrum and thermal properties from given force constants (12 atoms): 3 s on 4 vCPUs (AMD EPYC).", "phonopy, phonon density of states from given force constants (12 atoms): 3 s on 4 vCPUs (AMD EPYC).", "Together these used 14 vCPU-hours."]}}